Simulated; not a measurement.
{"formula": "SrCu4Al4", "space_group": "I4/m", "property": "plasma frequency and Fermi velocity", "method": {"name": "r²SCAN", "program": "The DFT code and BoltzTraP2 26.3.1", "known_error": "In our tests on 28 metals, its plasma frequencies missed the measured ones by 13% in the median and were mostly too high, most of all in the magnets Fe and FeSn, at 1.7 and 2.6 times the measured."}, "notes": ["BoltzTraP2 interpolated the bands from 4088 irreducible k-points. The sums over the Fermi surface are at 300 K, without spin–orbit coupling. The plasma frequency is Drude's, unscreened. All electrons are taken to have one mean free path λ, which isn't calculated. Correlations that make electrons heavier are left out."], "values": {"plasma_frequency_eV": 3.01, "rms_fermi_velocity_1e5_m_per_s": 5.76, "resistivity_times_mean_free_path_1e-16_ohm_m2": 34.7, "lowest_plasma_frequency_eV": 2.58, "highest_plasma_frequency_eV": 3.72, "resistivity_times_mean_free_path_along_best_axis_1e-16_ohm_m2": 24.4, "resistivity_times_mean_free_path_along_worst_axis_1e-16_ohm_m2": 44.0}, "structure": {"cell": {"a": 8.468, "c": 4.442}, "sites": [["Sr", "2a", 0, 0, 0], ["Cu", "8h", 0.1995, 0.3196, 0], ["Al", "8h", 0.1142, 0.6044, 0]], "relaxed_in": "r²SCAN", "starting_structure": "a calculated one from the Alexandria database"}, "ground_state": {"method": "r²SCAN", "program": "dft", "energy_above_hull_meV_per_atom": 100, "magnetic_order": "none"}, "notes_on_the_results": {"notes": ["The plasma frequency is 2.58 eV in the ab plane and 3.72 along c, with a root mean square of 3.01. On their own k-mesh, these sums have 0.18 states per eV and atom at the Fermi level.", "The resistivity times λ is 44.0 × 10⁻¹⁶ Ω m² in the ab plane and 24.4 along c, with a harmonic mean of 34.7."]}, "run_times": {"this_property": ["r²SCAN single point with band energies (9 atoms, 320 k-points, bands at 96 k-points): 11 s on 4 vCPUs (AMD EPYC).", "r²SCAN single point with band energies, 10 runs (9 atoms, 320 k-points): from 8 s (bands at 181 k-points) to 20 s (bands at 1,362 k-points) on 16 vCPUs, summing to 2.5 min.", "BoltzTraP2, band interpolation and Boltzmann transport, 4 runs (9 atoms, 5 bands): from 5 s (96 irreducible k-points) to 13 s (1,352 irreducible k-points) on 4 vCPUs (Intel Xeon), summing to 30 s.", "BoltzTraP2, band interpolation and Boltzmann transport (9 atoms, 5 bands, 4,088 irreducible k-points): 51 s on 32 vCPUs (Intel Xeon).", "Together these used 69 vCPU-minutes."]}}